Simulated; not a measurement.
{"material": "amorphous SiO₂/largely crystalline HfO₂ with an oxide layer of 75% Ca and 25% Sn", "family": "dipole layers between amorphous silica and largely crystalline hafnia", "design": {"dopant": "Sn", "codopant": "Ca", "share": 75}, "added_cations_1e14_per_cm2": {"Ca": 5.44, "Sn": 1.81}, "method": "Learned potentials made this structure. NEP89 quenched the two films, and PET-MAD relaxed them, and then, with every mass set to 25 u, melted the middle of the stack at 5000 K, held it at 3200 K for 4.5 ps, cooled it to 1400 K in 9 ps and then to 100 K, and relaxed it. r²SCAN at 500 eV (PAW, Γ point, dipole correction) then relaxed it for up to 12 steps, towards 0.12 eV/Å. Atoms tagged 0 stayed where the potentials put them, and those tagged 2 moved as one body. The undoped stacks' and crystalline oxides' values were calculated beforehand in the DFT code, with the same PAW files. A threshold shift is the vacuum step of a blank, which is the same stack with a layer of HfO₂, less this stack's.", "check_against_measurements": "This method missed its check: for six elements, differences between mean shifts were 0.32 V off, where 0.25 was allowed and predicting no change gives 0.44. That supports a large change's direction, and not its size. The other quantities are unchecked. No measured shift was compared for Ca. No measured shift was compared for Sn.", "limits": "There is no silicon channel, gate metal or fixed charge, and the layer was put at the interface by hand. The potentials have no explicit long-range electrostatics. PET-MAD's energies favour large dipoles more than r²SCAN's do, so it probably exaggerates differences between layers. The slab's free faces can set its gap. The melt's height is fixed by an assumed volume for each oxide, which the added thickness mostly repeats.", "note": "This is one small glass. Its step scatters from glass to glass by 0.6 to 1.2 V, depending on the layer, so only the mean of many is a prediction. A state's shares are as the DFT code divides it among the atoms, and another division would give other shares.", "zero_of_the_shifts": "The blank only adds HfO₂ to HfO₂, which should shift nothing, yet its vacuum step lies 0.26 ± 0.05 V from that of the stack with no layer, for an unknown cause. So the zero of these shifts is unsure by about that much, and those from the blank were mostly more negative than the measured ones.", "threshold_shift_of_all_cells_V": {"mean": -0.666, "standard_error": 0.08, "cells": 123, "mean_from_the_stack_with_no_layer": -0.394}, "r2SCAN": {"vacuum_step_hafnia_less_silica_eV": -0.581, "slab_gap_eV": 3.368, "highest_filled_state_shares": {"O": 0.93, "Si": 0.0, "Hf": 0.05, "Ca": 0.02, "Sn": 0.0}, "lowest_empty_state_shares": {"O": 0.58, "Si": 0.04, "Hf": 0.06, "Ca": 0.03, "Sn": 0.28}, "threshold_shift_V": -0.814, "largest_force_left_eV_per_angstrom": 0.091, "dopants": {"Ca": {"effective_coordination_number": 5.08, "oxygen_bond_angstrom": 2.361, "share_of_its_oxygens_on_Si": 0.54, "share_of_its_oxygens_on_Hf": 0.54}, "Sn": {"effective_coordination_number": 4.8, "oxygen_bond_angstrom": 2.017, "share_of_its_oxygens_on_Si": 0.7, "share_of_its_oxygens_on_Hf": 0.4}}, "Si_O_Si_bridges": 41, "oxygens_on_one_Si": 15, "O_O_bonds": 0}, "structure_from_the_learned_potentials": {"cell_angstrom": [10.5, 10.5, 29.0], "elements": "O O Si O Si O O O O O Si Si O O O O O O O Si O O Si O O O O O Si O O O O Si O Si O Si O O Si O O O Si O O O Si O Si Si Si Si Si O O O O O O O O O Si Si Si Si O Si O Si O O O Hf O O O O O O O Hf Hf O O O O O Hf Hf O O O O O O Hf Hf O O Hf O Hf O O Hf Hf O Hf Hf O O Hf O Hf O O Hf O O O O O O Hf O Hf O O Hf O O O Hf O Hf Hf O O Hf Hf O O O O Ca O Ca Sn O O Ca O Ca O O Sn Ca O Ca", "tags": "111011001000011111000100110010101011101010011011010000000011000001111111212212121112222111212211112111111221122112221222212122221122111211222112111111111111111111", "positions_angstrom": [[9.953, 4.732, 11.56], [10.076, 4.056, 9.164], [1.326, 0.688, 9.416], [2.556, 7.418, 8.817], [9.08, 3.94, 10.443], [5.354, 4.488, 13.37], [2.048, 0.667, 7.99], [3.734, 3.728, 6.057], [1.476, 9.65, 9.877], [0.396, 8.59, 7.773], [4.088, 7.032, 8.467], [5.14, 9.681, 6.938], [4.251, 5.845, 7.38], [8.936, 2.344, 10.817], [3.752, 0.416, 16.346], [9.158, 8.05, 18.059], [0.262, 7.505, 10.242], [1.317, 6.305, 12.266], [7.866, 5.01, 7.668], [4.957, 4.532, 6.741], [5.914, 10.472, 8.14], [8.06, 0.052, 9.656], [1.022, 4.642, 8.631], [4.654, 8.32, 7.677], [3.482, 3.329, 14.933], [6.52, 8.664, 10.336], [7.579, 8.41, 7.968], [7.849, 2.363, 8.407], [6.037, 7.779, 15.34], [9.134, 9.117, 5.896], [4.522, 7.433, 15.592], [1.551, 3.405, 7.719], [7.55, 4.325, 10.014], [1.189, 8.236, 9.121], [0.823, 0.278, 16.143], [0.346, 7.637, 11.884], [4.676, 7.933, 12.185], [7.139, 3.821, 8.487], [1.739, 3.688, 12.236], [9.204, 5.132, 5.525], [1.094, 4.912, 11.471], [6.347, 9.361, 5.862], [3.873, 10.435, 6.265], [1.787, 5.031, 9.984], [2.272, 9.941, 16.462], [7.524, 7.031, 5.781], [6.663, 6.289, 11.766], [10.303, 1.11, 9.021], [2.306, 0.413, 6.407], [1.995, 1.635, 10.563], [7.704, 5.474, 6.119], [7.001, 9.549, 8.963], [0.225, 5.644, 5.912], [2.143, 3.384, 6.177], [7.676, 8.526, 6.343], [5.615, 3.677, 7.958], [6.231, 4.824, 5.713], [2.024, 1.841, 5.673], [4.918, 6.642, 9.778], [5.711, 1.985, 14.326], [0.423, 7.21, 5.456], [0.58, 5.734, 7.506], [1.295, 9.807, 5.741], [1.266, 4.502, 5.348], [0.193, 8.676, 6.181], [5.622, 7.385, 11.054], [6.69, 5.465, 13.224], [8.793, 1.476, 9.433], [7.98, 4.613, 13.662], [4.589, 3.065, 13.792], [1.444, 1.288, 13.154], [2.283, 2.153, 12.106], [9.213, 6.909, 21.818], [2.188, 2.764, 17.696], [7.463, 9.662, 23.591], [5.716, 8.373, 23.211], [4.033, 0.352, 19.958], [2.218, 4.389, 21.628], [0.473, 5.476, 19.987], [3.967, 1.979, 23.65], [6.745, 6.836, 14.2], [2.125, 8.478, 17.362], [9.229, 0.18, 18.057], [9.22, 3.13, 23.216], [0.465, 0.545, 22.117], [5.721, 4.381, 21.631], [0.469, 1.979, 23.645], [7.464, 0.312, 19.964], [3.866, 3.052, 19.674], [7.543, 5.535, 20.012], [9.214, 8.374, 23.21], [9.265, 9.358, 19.566], [3.96, 9.663, 23.586], [7.464, 7.221, 23.638], [1.906, 5.422, 17.676], [6.967, 7.761, 16.659], [9.306, 10.186, 14.019], [5.649, 2.589, 17.916], [7.465, 5.79, 22.111], [3.902, 1.605, 18.304], [7.462, 3.091, 19.63], [7.279, 8.236, 19.601], [5.712, 9.469, 19.562], [9.259, 5.518, 17.926], [2.285, 9.273, 19.525], [3.962, 7.223, 23.637], [3.965, 4.418, 23.583], [2.165, 4.308, 19.466], [7.518, 1.57, 18.264], [0.461, 9.664, 23.582], [3.964, 5.792, 22.111], [7.584, 6.668, 18.298], [0.528, 2.956, 19.671], [7.469, 1.977, 23.652], [3.966, 0.545, 22.123], [0.467, 4.42, 23.579], [0.386, 6.994, 17.648], [5.719, 9.632, 21.633], [2.216, 6.911, 21.813], [5.72, 3.127, 23.218], [2.218, 1.659, 21.829], [5.843, 0.035, 17.843], [5.715, 6.905, 21.821], [2.209, 0.244, 18.132], [2.213, 9.635, 21.627], [9.217, 4.384, 21.628], [2.218, 3.131, 23.214], [5.718, 1.656, 21.836], [1.88, 4.136, 15.841], [5.881, 5.548, 18.001], [9.216, 1.66, 21.832], [7.467, 0.542, 22.124], [0.082, 3.676, 15.25], [4.075, 8.336, 19.292], [0.609, 8.21, 19.495], [2.214, 8.375, 23.207], [10.279, 7.457, 15.881], [5.658, 4.193, 19.462], [0.464, 5.794, 22.106], [7.47, 4.418, 23.586], [9.209, 9.634, 21.631], [9.3, 4.16, 19.477], [0.42, 1.502, 18.258], [0.466, 7.224, 23.633], [7.536, 1.171, 16.175], [9.445, 7.469, 12.61], [1.224, 8.826, 12.523], [10.052, 5.826, 14.305], [3.88, 5.51, 19.913], [8.868, 9.358, 16.158], [0.775, 10.154, 13.992], [9.259, 2.687, 17.888], [1.895, 5.797, 14.929], [3.902, 6.735, 17.657], [6.321, 9.344, 14.76], [8.644, 2.647, 14.733], [3.858, 2.332, 12.491], [2.359, 9.32, 14.901], [5.695, 0.525, 15.717], [3.067, 7.421, 13.779], [0.428, 0.266, 19.964], [7.745, 8.824, 12.813]]}, "structure_after_r2SCAN": {"cell_angstrom": [10.5, 10.5, 29.0], "elements": "O O Si O Si O O O O O Si Si O O O O O O O Si O O Si O O O O O Si O O O O Si O Si O Si O O Si O O O Si O O O Si O Si Si Si Si Si O O O O O O O O O Si Si Si Si O Si O Si O O O Hf O O O O O O O Hf Hf O O O O O Hf Hf O O O O O O Hf Hf O O Hf O Hf O O Hf Hf O Hf Hf O O Hf O Hf O O Hf O O O O O O Hf O Hf O O Hf O O O Hf O Hf Hf O O Hf Hf O O O O Ca O Ca Sn O O Ca O Ca O O Sn Ca O Ca", "tags": "111011001000011111000100110010101011101010011011010000000011000001111111212212121112222111212211112111111221122112221222212122221122111211222112111111111111111111", "positions_angstrom": [[9.892, 4.794, 11.531], [10.077, 4.042, 9.158], [1.324, 0.691, 9.408], [2.556, 7.418, 8.817], [9.064, 3.954, 10.427], [5.268, 4.681, 13.243], [2.048, 0.667, 7.99], [3.734, 3.728, 6.057], [1.498, 9.653, 9.87], [0.396, 8.59, 7.773], [4.088, 7.032, 8.467], [5.14, 9.681, 6.938], [4.251, 5.845, 7.38], [8.931, 2.357, 10.813], [3.64, 0.649, 16.102], [9.047, 8.286, 17.835], [0.188, 7.526, 10.174], [1.208, 6.401, 12.215], [7.866, 5.01, 7.668], [4.957, 4.532, 6.741], [5.914, 10.472, 8.14], [8.051, 0.055, 9.673], [1.022, 4.642, 8.631], [4.654, 8.32, 7.677], [3.401, 3.545, 14.774], [6.48, 8.71, 10.311], [7.579, 8.41, 7.968], [7.849, 2.363, 8.407], [5.905, 8.019, 15.154], [9.134, 9.117, 5.896], [4.395, 7.67, 15.418], [1.551, 3.405, 7.719], [7.531, 4.327, 10.01], [1.189, 8.236, 9.121], [0.702, 0.485, 15.928], [0.227, 7.707, 11.806], [4.598, 8.0, 12.094], [7.139, 3.821, 8.487], [1.673, 3.762, 12.196], [9.204, 5.132, 5.525], [1.03, 4.991, 11.452], [6.347, 9.361, 5.862], [3.873, 10.435, 6.265], [1.756, 5.087, 9.976], [2.176, 10.178, 16.252], [7.524, 7.031, 5.781], [6.655, 6.402, 11.702], [10.291, 1.087, 9.023], [2.306, 0.413, 6.407], [1.998, 1.71, 10.478], [7.704, 5.474, 6.119], [7.001, 9.549, 8.963], [0.225, 5.644, 5.912], [2.143, 3.384, 6.177], [7.676, 8.526, 6.343], [5.615, 3.677, 7.958], [6.231, 4.824, 5.713], [2.024, 1.841, 5.673], [4.928, 6.637, 9.756], [5.643, 2.208, 14.204], [0.423, 7.21, 5.456], [0.58, 5.734, 7.506], [1.295, 9.807, 5.741], [1.266, 4.502, 5.348], [0.193, 8.676, 6.181], [5.58, 7.44, 11.012], [6.622, 5.625, 13.164], [8.79, 1.476, 9.438], [7.898, 4.773, 13.616], [4.519, 3.261, 13.657], [1.429, 1.357, 13.026], [2.26, 2.251, 12.013], [9.099, 7.157, 21.562], [2.083, 3.013, 17.478], [7.349, 9.91, 23.336], [5.602, 8.621, 22.956], [3.914, 0.598, 19.713], [2.104, 4.637, 21.373], [0.35, 5.729, 19.727], [3.853, 2.227, 23.395], [6.65, 7.0, 14.116], [2.027, 8.726, 17.169], [9.118, 0.425, 17.836], [9.105, 3.378, 22.96], [0.351, 0.793, 21.862], [5.607, 4.629, 21.376], [0.355, 2.227, 23.389], [7.337, 0.557, 19.718], [3.762, 3.29, 19.441], [7.437, 5.782, 19.751], [9.1, 8.622, 22.955], [9.15, 9.596, 19.328], [3.846, 9.911, 23.33], [7.35, 7.47, 23.383], [1.788, 5.662, 17.471], [6.821, 8.094, 16.483], [9.181, 10.362, 13.792], [5.542, 2.847, 17.671], [7.351, 6.038, 21.856], [3.795, 1.855, 18.071], [7.352, 3.336, 19.389], [7.156, 8.48, 19.362], [5.59, 9.702, 19.328], [9.14, 5.764, 17.651], [2.167, 9.535, 19.285], [3.848, 7.472, 23.382], [3.851, 4.667, 23.328], [2.049, 4.544, 19.234], [7.401, 1.805, 18.043], [0.347, 9.912, 23.327], [3.849, 6.04, 21.856], [7.471, 6.918, 18.056], [0.395, 3.203, 19.414], [7.355, 2.225, 23.397], [3.852, 0.793, 21.868], [0.353, 4.668, 23.324], [0.286, 7.253, 17.434], [5.605, 9.88, 21.378], [2.102, 7.16, 21.558], [5.605, 3.375, 22.963], [2.104, 1.907, 21.574], [5.699, 0.297, 17.616], [5.601, 7.154, 21.566], [2.106, 0.501, 17.884], [2.098, 9.883, 21.372], [9.103, 4.632, 21.373], [2.104, 3.379, 22.958], [5.604, 1.904, 21.581], [1.79, 4.352, 15.669], [5.778, 5.787, 17.74], [9.102, 1.908, 21.576], [7.353, 0.79, 21.869], [0.002, 3.885, 15.098], [3.958, 8.582, 19.071], [0.496, 8.463, 19.259], [2.1, 8.624, 22.952], [10.193, 7.756, 15.667], [5.55, 4.435, 19.204], [0.35, 6.042, 21.851], [7.356, 4.666, 23.331], [9.095, 9.883, 21.376], [9.179, 4.413, 19.212], [0.298, 1.743, 18.015], [0.352, 7.472, 23.378], [7.443, 1.317, 15.969], [9.31, 7.562, 12.492], [1.08, 8.917, 12.419], [9.919, 6.014, 14.222], [3.768, 5.753, 19.647], [8.728, 9.612, 15.957], [0.639, 10.278, 13.852], [9.127, 2.927, 17.622], [1.772, 6.029, 14.799], [3.784, 6.961, 17.467], [6.168, 9.551, 14.504], [8.573, 2.846, 14.648], [3.833, 2.49, 12.357], [2.265, 9.514, 14.723], [5.588, 0.714, 15.517], [2.943, 7.606, 13.641], [0.333, 0.51, 19.712], [7.667, 9.018, 12.629]]}, "run_times": ["melt and quench of 2 cells with the learned potential PET-MAD, 64 runs (162 atoms): 1,901 to 6,134 s each on 4 vCPUs (AMD EPYC, Intel Xeon).", "r²SCAN relaxation, 128 runs (162 atoms): 123 to 1,045 s each on 16 vCPUs (AMD EPYC, Intel Xeon).", "HSE06 single point, 4 runs (162 atoms): 644 to 1,051 s each on 16 vCPUs (Intel Xeon)."]}